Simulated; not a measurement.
{"formula": "Fe3Zn5", "space_group": "Cmmm", "property": "orbital make-up of the electronic states", "method": {"name": "r²SCAN, with Löwdin's projections of the states", "program": "our DFT code", "known_error": "In our tests on 61 crystals, our DFT code and VASP agreed within 0.05 eV on a centre and 1 point on a share nine times in ten, but another choice of orbitals often changes a share by 10 to 60% of itself, and typically moves a centre by 0.1 eV, or by 0.3 for an early metal's d and 0.7 for a metal's p."}, "notes": ["Our DFT code projects the states on free atoms' orbitals, made orthogonal by Löwdin's method, and our own script averages over energy, so counts and shares are approximate.", "A shell's centre is the mean energy of the middle 80% of its filled states, over all its element's atoms, and its marks are the means around their 10% and 90% points. Its count includes its share of the bonds, so a formally empty shell has one too.", "In our tests against measurement (in arXiv:1505.05245 and arXiv:2007.11150), r²SCAN put the d states of Zn and Cd 1.6 to 3.2 eV too high.", "Energies are from the Fermi level, and states are counted down to −12 eV, or −17 for Zn 3d. A shell may have gaps between its marks, so its centre is a mean and needn't be a level. Weight in a distant band can pull a mark far out, and the centre too.", "Densities of states are of both spins, and are converged to about 5%, except beside narrow peaks and in dips. Those at the Fermi level are averaged over about 0.1 eV, so beside a steep edge they take in its tail.", "The rest of the states lies in shells that aren't named, such as most elements' outer s, or in no orbital, as between the atoms. Most metals' empty p shells aren't projected on, so their neighbours' counts and shares take in part of that weight.", "The remaining notes are on the crystal's structure and ground state.", "r²SCAN puts the magnetic metals Cr, Fe and Co too low in energy beside many of their compounds, so one that has been made can seem unstable, most of all where that element is among its competing phases.", "r²SCAN can give a metal moments that are too large, or that the real one lacks, and can choose the wrong order."], "values": {"filled_shells": {"Fe 3d": {"electrons_per_atom": 6.9, "centre_eV": -2.52, "lower_mark_eV": -4.3, "upper_mark_eV": -0.7}, "Zn 3d": {"electrons_per_atom": 10.0, "centre_eV": -7.68, "lower_mark_eV": -8.3, "upper_mark_eV": -7.1}}, "states_at_the_fermi_level_per_eV_per_atom": 0.33, "mean_states_per_eV_per_atom_in_ranges_from_the_fermi_level": {"−1.5 to 0 eV": 0.61, "−0.3 to 0 eV": 0.43, "0 to 0.3 eV": 0.29, "0 to 1.5 eV": 0.48}, "shares_at_the_fermi_level_percent": {"Fe 3d": 60, "Zn 3d": 2, "the rest": 39}, "states_at_the_fermi_level_per_eV_per_atom_of_its_element": {"Fe 3d": 0.52, "Zn 3d": 0.009}}, "structure": {"cell": {"a": 7.299, "b": 7.7, "c": 3.646}, "sites": [["Fe", "2a", 0, 0, 0], ["Fe", "4h", 0.2423, 0, 0.5], ["Zn", "2b", 0.5, 0, 0], ["Zn", "4e", 0.25, 0.25, 0], ["Zn", "4j", 0, 0.2472, 0.5]], "relaxed_in": "r²SCAN", "starting_structure": "a calculated one from the Alexandria database"}, "ground_state": {"method": "r²SCAN", "program": "our DFT code", "energy_above_hull_meV_per_atom": 18, "magnetic_order": "ferromagnetic"}, "notes_on_the_results": {"notes": ["Within 1.5 eV of the Fermi level the density of states, per eV and atom and averaged over about 0.1 eV, is highest (0.80) at +1.15 eV. Within 1.5 eV of the Fermi level it is lowest (0.28) at +0.15 eV."]}, "run_times": {"this_property": ["Our DFT code, r²SCAN single point with density of states (8 atoms, 490 k-points, 3,042-point k-mesh for the density of states, spin-polarised): 49 s on 16 vCPUs (AMD EPYC)."]}}